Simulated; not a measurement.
{"formula": "CaCu2O4", "space_group": "I4_1/amd", "property": "phonon spectrum", "method": {"name": "harmonic phonons by finite displacements in r²SCAN", "program": "Our DFT code for the forces and phonopy 4.13 for the interpolation, with our own scripts for the force constants and sums", "known_error": "In our tests of r²SCAN, 11 of 136 crystals with a measured structure had an imaginary mode, and in 7 crystals whose lowest mode was at 20i to 73i cm⁻¹, VASP's lay within 9 cm⁻¹ of it."}, "notes": ["The force constants are from frozen waves at 4 distinct wavevectors, on a superlattice that is at least 10 Å across.", "The LO–TO splitting is from Born charges and ε∞ found by perturbation theory in our DFT code with r²SCAN.", "The optical frequencies at Γ are without the shift of the longitudinal modes.", "The zone's boundary is listed only where a wave doubles the cell.", "The dispersion's lines are in the reciprocal axes of the conventional cell, and run from Γ up to the wave that doubles the primitive cell. A point with * is interpolated, which is least sure for the lowest branches, and can make a real mode imaginary. At ζ = 0 the longitudinal modes have their shift for that direction.", "A negative frequency is an imaginary one.", "Wavevectors q are in the reciprocal axes of the conventional cell.", "The remaining notes are on the crystal's structure and ground state.", "In our tests on oxides and fluorides of Cu or Ag that is beyond divalent, the gap in r²SCAN was typically 45 to 65% narrower than HSE06's, which may itself be too wide."], "caution": "Some of these results are doubtful; see the notes after them.", "structure": {"origin_choice": 2, "cell": {"a": 5.434, "c": 12.367}, "sites": [["Ca", "4a", 0, 0.75, 0.125], ["Cu", "8d", 0, 0, 0.5], ["O", "16h", 0, 0.0276, 0.2599]], "relaxed_in": "r²SCAN", "starting_structure": "a calculated one from the Materials Project"}, "values": {"has_imaginary_modes": true, "most_imaginary_frequency_cm-1": -63, "most_imaginary_at": "q = (0, 0, 1)", "highest_frequency_cm-1": 719, "optical_frequencies_at_gamma_cm-1": [-54, -54, 113, 113, 121, 153, 163, 163, 180, 180, 221, 248, 260, 265, 265, 265, 336, 351, 351, 362, 366, 419, 435, 479, 482, 497, 497, 589, 589, 594, 594, 599, 608, 649, 651, 660, 664, 679, 679], "highest_longitudinal_frequency_at_gamma_cm-1": 719, "frequencies_at_zone_boundary_cm-1": {"q = (0, 0, 1)": [-63, -63, 20, 20, 76, 76, 98, 98, 178, 178, 180, 180, 206, 206, 255, 255, 263, 263, 300, 300, 351, 351, 364, 364, 468, 468, 481, 481, 497, 497, 589, 589, 594, 594, 603, 603, 649, 649, 666, 666, 680, 680], "q = (1/2, 0, 1/2)": [-53, -11, 60, 71, 79, 79, 122, 139, 158, 163, 166, 175, 192, 216, 250, 252, 266, 293, 302, 317, 321, 331, 352, 369, 388, 416, 485, 521, 534, 534, 583, 588, 607, 608, 613, 622, 624, 628, 645, 669, 683, 713], "q = (1/2, 1/2, 0)": [33, 33, 51, 51, 118, 118, 163, 163, 169, 169, 194, 194, 195, 195, 244, 244, 250, 250, 305, 305, 330, 330, 359, 359, 369, 369, 541, 541, 548, 548, 612, 612, 613, 613, 619, 619, 635, 635, 638, 638, 652, 652]}, "dispersion_cm-1": {"(ζ, 0, 0)": {"ζ = 0": [-54, -36, 0, 0, 0, 113, 113, 121, 153, 163, 169, 180, 190, 221, 248, 260, 265, 265, 265, 336, 351, 361, 362, 366, 419, 435, 479, 482, 497, 497, 589, 589, 594, 599, 608, 648, 649, 651, 660, 664, 679, 719], "ζ = 1/2*": [-54, -12, 61, 70, 78, 80, 123, 139, 159, 162, 165, 176, 192, 216, 250, 252, 266, 293, 302, 318, 321, 337, 345, 367, 391, 416, 485, 521, 534, 534, 583, 588, 607, 608, 614, 622, 624, 628, 645, 675, 678, 714], "ζ = 1": [-63, -63, 20, 20, 76, 76, 98, 98, 178, 178, 180, 180, 206, 206, 255, 255, 263, 263, 300, 300, 351, 351, 364, 364, 468, 468, 481, 481, 497, 497, 589, 589, 594, 594, 603, 603, 649, 649, 666, 666, 680, 680]}, "(ζ, ζ, 0)": {"ζ = 0": [-54, -36, 0, 0, 0, 113, 113, 121, 153, 163, 169, 180, 190, 221, 248, 260, 265, 265, 265, 336, 351, 361, 362, 366, 419, 435, 479, 482, 497, 497, 589, 589, 594, 599, 608, 648, 649, 651, 660, 664, 679, 719], "ζ = 1/4*": [-20, 57, 61, 70, 76, 112, 119, 139, 151, 157, 177, 189, 204, 205, 211, 215, 295, 306, 307, 307, 320, 333, 340, 384, 386, 408, 500, 508, 532, 533, 593, 597, 601, 603, 612, 636, 642, 643, 648, 658, 664, 699], "ζ = 1/2": [33, 33, 51, 51, 118, 118, 163, 163, 169, 169, 194, 194, 195, 195, 244, 244, 250, 250, 305, 305, 330, 330, 359, 359, 369, 369, 541, 541, 548, 548, 612, 612, 613, 613, 619, 619, 635, 635, 638, 638, 652, 652]}, "(0, 0, ζ)": {"ζ = 0": [-54, -54, 0, 0, 0, 113, 113, 121, 153, 163, 163, 180, 180, 224, 248, 260, 265, 265, 265, 351, 351, 361, 362, 366, 435, 479, 482, 487, 497, 497, 589, 589, 594, 594, 599, 608, 651, 651, 660, 664, 679, 679], "ζ = 1/2*": [-58, -58, 12, 12, 42, 102, 105, 105, 170, 170, 177, 181, 181, 221, 250, 259, 264, 264, 272, 340, 351, 351, 362, 365, 448, 480, 482, 482, 497, 497, 589, 589, 594, 594, 600, 607, 649, 650, 663, 665, 680, 680], "ζ = 1": [-63, -63, 20, 20, 76, 76, 98, 98, 178, 178, 180, 180, 206, 206, 255, 255, 263, 263, 300, 300, 351, 351, 364, 364, 468, 468, 481, 481, 497, 497, 589, 589, 594, 594, 603, 603, 649, 649, 666, 666, 680, 680]}}, "density_of_states": {"bin_width_cm-1": 40, "percent_of_modes": [3, 5, 6, 5, 10, 6, 3, 8, 7, 4, 2, 0, 5, 5, 6, 12, 9, 2], "percent_imaginary": 2.6}, "mean_frequency_cm-1": null, "zero_point_energy_meV_per_atom": null, "vibrational_entropy_J_per_K_mol_atoms": null, "isochoric_heat_capacity_J_per_K_mol_atoms": null}, "ground_state": {"method": "r²SCAN", "program": "our DFT code", "energy_above_hull_meV_per_atom": 138, "magnetic_order": "none"}, "notes_on_the_results": {"notes": ["There are imaginary modes at 3 of the 4 wavevectors that were calculated. The lowest calculated mode is 63i cm⁻¹ at the zone-boundary point q = (0, 0, 1). It has 54% of its kinetic energy on Cu, 35% on O and 11% on Ca, and moves the atoms mostly perpendicular to c. O moves furthest. So the crystal would distort at 0 K, unless zero-point motion prevents it. Heat can make such a structure stable, which harmonic phonons can't show.", "The sums over the modes don't count as values, since they need every mode to be real. With every imaginary mode, which is 2.6% of all, taken as a real one of the same size, the sums over the zone give a mean frequency of 362 cm⁻¹, a zero-point energy of 67.3 meV per atom, and at 298 K an entropy of 21.8 and a heat capacity of 18.8 J/(K·mol of atoms). The lowest gap in the spectrum runs from 556 to 583 cm⁻¹.", "The remaining notes are on the crystal's structure and ground state.", "The crystal lies 138 meV per atom above another structure of this formula, one from the Materials Project in space group I4_1/a."]}, "run_times": {"this_property": ["Our DFT code, r²SCAN single point (14 atoms, 288 k-points): 38 s on 4 vCPUs (Intel Xeon).", "Our DFT code, r²SCAN single point, 34 runs: from 20 s (14 atoms, 288 k-points) to 1.7 min (28 atoms, 144 k-points) on 16 vCPUs, summing to 28 min.", "Our DFT code, r²SCAN DFPT permittivity and Born charges with their ground state (14 atoms, 147 k-points, further k-points of its own for the field's response): 18 s on 16 vCPUs (AMD EPYC).", "phonopy, phonon spectrum and thermal properties from given force constants (14 atoms): 5 s on 4 vCPUs (AMD EPYC).", "phonopy, phonon density of states from given force constants (14 atoms): 2 s on 4 vCPUs (AMD EPYC).", "phonopy, phonon dispersion from given force constants (14 atoms): 1 s on 4 vCPUs (AMD EPYC).", "Together these used 7.7 vCPU-hours."]}}